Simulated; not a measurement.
{"material": "ZrO2 with Bi on 6.25% of the cation sites and compensating vacancies on 1.56% of the O sites, stress-free", "series": ["ZrO2 with 2 X on cation sites and 1 anion vacancy, in a cell of 32 formula units, stress-free: the element X changes", "Fluorite oxides with 2 Bi on cation sites and 1 anion vacancy, in a cell of 32 formula units, stress-free: the host changes", "ZrO2 with 2n Bi on cation sites and n anion vacancies, in a cell of 32 formula units, stress-free: the number n changes"], "method": "Plane-wave PAW DFT in our DFT code, with static nuclei, in a neutral periodic cell of 32 formula units, Zr30Bi2O63. Structures were searched with the learned potential PET-MAD, which also proposed the steps, and relaxed on r²SCAN+rVV10's forces at the k-point (¼, ¼, ¼). Values in r²SCAN, PBEsol and LDA are each relaxed again in that functional, on its own lattice, and HSE06's are single points on the r²SCAN+rVV10 structures. Energies, gaps and charges are taken on four k-points that include Γ, after a search for lower electronic states, which also tries spin in the main method, and in the others if the gap is narrow. A gap is between the last filled and the first empty level there, a defect's included. The smooth cutoff is centred at 570 eV, or 510 eV in HSE06. The cell's edges are free and its angles held, but for the monoclinic phase's own. The polar phase's long axis is a, its polar and spacer layers alternate along b, and its polar axis is c. Space groups are those of the pure oxides. Each phase was tested for a plateau by relaxing its atoms further, towards 0.001 eV/Å, and then its cell if they moved, and any fall of over 0.5 meV per formula unit was kept. The cations are in one fixed quasi-random arrangement. Coordinations are Hoppe's effective ones, with their weighted bond lengths. PET-MAD tried each compensating vacancy or guest anion on each site in turn, separately in each stress-free phase. The search for the tetragonal phase leans against forms in which Hf and Zr lose their eighth bond, and of two searches for a sevenfold phase, one that keeps it whole is preferred to one that half collapses. Two cells' levels are lined up by the mean electrostatic potential at their O atoms. There is no vibrational, surface or interface energy.", "known_errors": ["The checks against measurements give mean differences, for r²SCAN+rVV10 unless another method is named. Our marks were set beforehand. A value's is in brackets, and changes between compositions or stresses have to be within 50% of their size, with 80% going the right way.", "The polar phase's lattice constants, against measured ones of HfO2 with Ce, Y or Zr and of ZrO2: 0.6% off on 16 values (mark 1%). This met our marks.", "The HSE06 gap, against a film of Hf0.5Zr0.5O2: 6% too high on 1 value (mark 10%). This met our marks.", "The tetragonal phase's energy over the monoclinic's at 0 K, against the heats of that change in hot HfO2 and ZrO2: 28% too high on 2 values (mark 30%); the change is 98% off. This missed our marks.", "Whether the dopants with which one lab found a high remanent polarisation (Y, La, Sr, Ba, Nd, Sm and Er) favour polar over monoclinic HfO2, at 6.25%, more than those with a low one (Al, Ga, In, Mg, Co and Ni): 42 of 42 pairs go the right way. This met our marks. The order within either group wasn't tested.", "Which way HfO2's phases move with more Y, Sr, Ba, Mg or Ce, against experiment: 5 of 6 go the right way. This met our marks. The wrong one is Mg's.", "Other dopants weren't checked, nor the effects of vacancies or strain.", "VASP's r²SCAN+rVV10 differs by 6% on 23 energies (of 36 meV per formula unit on average).", "In undoped crystals, on 33 energies (of 47 meV per formula unit on average), the differences from the RPA are 6% for r²SCAN+rVV10, 33% for r²SCAN, 13% for PBEsol, 35% for LDA and 50% for HSE06.", "A doped cell's stress-free phases are searched twice, the second time harder. So a lower form may remain.", "Another quasi-random arrangement of the dopants changed 84 energies between phases by 24% on average, and 28 meV per formula unit at most."], "energy_over_the_polar_phase_meV_per_formula_unit": {"monoclinic (P2₁/c)": {"r²SCAN+rVV10": -16.7, "r²SCAN": -30.9, "PBEsol": -33.8, "LDA": -21.8, "HSE06": -41.1, "methods_agree_on_the_sign": "yes"}, "antipolar orthorhombic (Pbca)": {"r²SCAN+rVV10": -7.6, "r²SCAN": -3.4, "PBEsol": -5.5, "LDA": -8.0, "HSE06": -0.4, "methods_agree_on_the_sign": "too close to tell"}, "tetragonal (P4₂/nmc)": {"r²SCAN+rVV10": 9.8, "r²SCAN": 13.7, "PBEsol": 9.9, "LDA": -5.3, "HSE06": 15.1, "methods_agree_on_the_sign": "no"}}, "lowest_of_these": {"r²SCAN+rVV10": "monoclinic", "r²SCAN": "monoclinic", "PBEsol": "monoclinic", "LDA": "monoclinic", "HSE06": "monoclinic"}, "r²SCAN+rVV10_over_the_polar_phase_in_two_other_quasi_random_arrangements_searched_once_meV_per_formula_unit": [{"monoclinic": -13.2, "antipolar": 1.2, "tetragonal": 7.3}, {"monoclinic": -16.6, "antipolar": -9.3, "tetragonal": 3.9}], "changes": {"from": "ZrO2, stress-free", "the monoclinic (P2₁/c) phase's energy over the polar phase's, in meV per formula unit": {"r²SCAN+rVV10": 17.5, "r²SCAN": 19.5, "PBEsol": 18.9, "LDA": 17.7, "HSE06": 21.6, "methods_agree_on_the_sign": "yes"}, "the antipolar orthorhombic (Pbca) phase's energy over the polar phase's, in meV per formula unit": {"r²SCAN+rVV10": 6.2, "r²SCAN": 6.6, "PBEsol": 5.7, "LDA": 5.2, "HSE06": 7.0, "methods_agree_on_the_sign": "yes"}, "the tetragonal (P4₂/nmc) phase's energy over the polar phase's, in meV per formula unit": {"r²SCAN+rVV10": -17.0, "r²SCAN": -16.7, "PBEsol": -16.1, "LDA": -15.4, "HSE06": -16.6, "methods_agree_on_the_sign": "yes"}, "the polar phase's gap, in eV": {"r²SCAN+rVV10": -1.53, "r²SCAN": -1.44, "PBEsol": -1.34, "LDA": -1.44, "HSE06": -1.89, "methods_agree_on_the_sign": "yes"}, "the polar phase's last filled and first empty levels, in eV": {"HSE06": [1.06, -0.83]}}, "phases": {"polar orthorhombic (Pca2₁)": {"search": "PET-MAD relaxed 91 starts, of which 90 kept this phase, and r²SCAN+rVV10 refined 4.", "r²SCAN+rVV10": {"a_b_c_A": [5.303, 5.076, 5.115], "volume_per_cation_site_A3": 34.42, "by_element": {"Bi": {"coordination": 6.1, "bond_A": 2.306, "bader_charge_e": 1.99}, "Zr": {"coordination": 6.6, "bond_A": 2.145, "bader_charge_e": 2.69}, "O": {"coordination": 3.3, "bond_A": 2.149, "bader_charge_e": -1.34}}, "mean_anion_shifts_from_fluorite_A": {"tetragonal_along_a": 0.359, "polar_along_c": 0.275, "antipolar_along_c": 0.278}, "rms_shift_from_the_pure_phase_A": 0.1}, "r²SCAN": {"a_b_c_A": [5.32, 5.089, 5.13]}, "PBEsol": {"a_b_c_A": [5.289, 5.067, 5.104]}, "LDA": {"a_b_c_A": [5.243, 5.032, 5.064]}, "gap_eV": {"r²SCAN+rVV10": 2.87, "r²SCAN": 2.96, "PBEsol": 2.53, "LDA": 2.46, "HSE06": 3.63}, "lowest_sites_found": [{"what": "anion vacancy", "bonded_sites": ["Bi", "Zr", "Zr"], "nearest_dopant_A": 2.0}]}, "monoclinic (P2₁/c)": {"search": "PET-MAD relaxed 91 starts, of which 91 kept this phase, and r²SCAN+rVV10 refined 12.", "r²SCAN+rVV10": {"a_b_c_A": [5.295, 5.138, 5.268], "angles_deg": [90.0, 90.0, 98.7], "volume_per_cation_site_A3": 35.41, "by_element": {"Bi": {"coordination": 6.0, "bond_A": 2.292, "bader_charge_e": 1.99}, "Zr": {"coordination": 6.7, "bond_A": 2.143, "bader_charge_e": 2.68}, "O": {"coordination": 3.4, "bond_A": 2.148, "bader_charge_e": -1.34}}}, "r²SCAN": {"a_b_c_A": [5.341, 5.167, 5.263], "angles_deg": [90.0, 90.0, 99.1]}, "PBEsol": {"a_b_c_A": [5.308, 5.142, 5.247], "angles_deg": [90.0, 90.0, 99.3]}, "LDA": {"a_b_c_A": [5.249, 5.097, 5.217], "angles_deg": [90.0, 90.0, 99.1]}, "gap_eV": {"r²SCAN+rVV10": 2.79, "r²SCAN": 2.85, "PBEsol": 2.44, "LDA": 2.37, "HSE06": 3.54}, "last_filled_and_first_empty_levels'_shifts_from_the_polar_phase_eV": {"HSE06": [0.06, -0.02]}, "lowest_sites_found": [{"what": "anion vacancy", "bonded_sites": ["Bi", "Zr", "Zr"], "nearest_dopant_A": 2.1}]}, "antipolar orthorhombic (Pbca)": {"search": "PET-MAD relaxed 91 starts, of which 91 kept this phase, and r²SCAN+rVV10 refined 2.", "r²SCAN+rVV10": {"a_b_c_A": [5.287, 5.046, 5.118], "volume_per_cation_site_A3": 34.14, "by_element": {"Bi": {"coordination": 6.2, "bond_A": 2.313, "bader_charge_e": 1.99}, "Zr": {"coordination": 6.7, "bond_A": 2.148, "bader_charge_e": 2.69}, "O": {"coordination": 3.4, "bond_A": 2.152, "bader_charge_e": -1.34}}}, "r²SCAN": {"a_b_c_A": [5.297, 5.06, 5.134]}, "PBEsol": {"a_b_c_A": [5.275, 5.037, 5.107]}, "LDA": {"a_b_c_A": [5.237, 5.001, 5.065]}, "gap_eV": {"r²SCAN+rVV10": 2.81, "r²SCAN": 2.9, "PBEsol": 2.48, "LDA": 2.42, "HSE06": 3.57}, "last_filled_and_first_empty_levels'_shifts_from_the_polar_phase_eV": {"HSE06": [0.03, -0.03]}, "lowest_sites_found": [{"what": "anion vacancy", "bonded_sites": ["Bi", "Zr", "Zr"], "nearest_dopant_A": 2.0}]}, "tetragonal (P4₂/nmc)": {"search": "PET-MAD relaxed 91 starts, of which 91 kept this phase, and r²SCAN+rVV10 refined 12.", "r²SCAN+rVV10": {"a_b_c_A": [5.223, 5.108, 5.105], "volume_per_cation_site_A3": 34.05, "by_element": {"Bi": {"coordination": 5.9, "bond_A": 2.298, "bader_charge_e": 1.98}, "Zr": {"coordination": 6.5, "bond_A": 2.15, "bader_charge_e": 2.69}, "O": {"coordination": 3.3, "bond_A": 2.157, "bader_charge_e": -1.34}}, "rms_shift_from_the_pure_phase_A": 0.16, "share_of_Hf_and_Zr_with_eight_bonds_of_those_that_vacancies_allow": 0.95}, "r²SCAN": {"a_b_c_A": [5.258, 5.124, 5.121]}, "PBEsol": {"a_b_c_A": [5.201, 5.096, 5.094]}, "LDA": {"a_b_c_A": [5.132, 5.059, 5.056]}, "gap_eV": {"r²SCAN+rVV10": 3.63, "r²SCAN": 3.73, "PBEsol": 3.15, "LDA": 3.15, "HSE06": 4.44}, "last_filled_and_first_empty_levels'_shifts_from_the_polar_phase_eV": {"HSE06": [-0.25, 0.56]}, "lowest_sites_found": [{"what": "anion vacancy", "bonded_sites": ["Bi", "Zr", "Zr", "Zr"], "nearest_dopant_A": 2.1}]}, "non-polar orthorhombic (Pbcn)": {"search": "PET-MAD relaxed 171 starts, of which 53 kept this phase, and r²SCAN+rVV10 refined 4.", "not_found": "In r²SCAN+rVV10 it relaxed to a structure nearer to the tetragonal phase. It ended 0.16 Å rms from the pure tetragonal phase, with 0 atoms over 0.7 Å from its sites, and 7% of the way to the antipolar phase. That end lies at +24.0 meV per formula unit from the polar phase."}}, "r²SCAN+rVV10_structure_of_the_polar_phase": {"cell_A": [[10.606, 0.0, 0.0], [0.0, 10.152, 0.0], [0.0, 0.0, 10.23]], "fractional_positions": {"Bi": "0.0123 0.0002 0.0042; 0.2353 0.4995 0.2539", "Zr": "0.0157 0.0087 0.4990; 0.9810 0.2439 0.2517; 0.9817 0.2424 0.7514; 0.0132 0.5107 0.9987; 0.0132 0.5077 0.5029; 0.9843 0.7403 0.2497; 0.9841 0.7394 0.7470; 0.2367 0.0159 0.2531; 0.2346 0.0065 0.7461; 0.2608 0.2365 0.9832; 0.2652 0.2386 0.5054; 0.2333 0.5096 0.7494; 0.2682 0.7421 0.9984; 0.2660 0.7442 0.5002; 0.5140 0.0095 0.0025; 0.5170 0.0056 0.5032; 0.5009 0.2386 0.2600; 0.4860 0.2427 0.7522; 0.5140 0.5118 0.9965; 0.5138 0.5115 0.4968; 0.4867 0.7464 0.2484; 0.4842 0.7418 0.7485; 0.7388 0.0084 0.2492; 0.7338 0.0085 0.7513; 0.7623 0.2448 0.0006; 0.7668 0.2418 0.5027; 0.7333 0.5118 0.2501; 0.7322 0.5088 0.7474; 0.7645 0.7389 0.9962; 0.7658 0.7430 0.5000", "O": "0.1454 0.1631 0.1332; 0.1152 0.1476 0.3769; 0.1333 0.1412 0.6226; 0.1264 0.1553 0.8640; 0.0505 0.4139 0.1825; 0.1785 0.4064 0.4477; 0.0633 0.4125 0.6870; 0.1863 0.4151 0.9410; 0.1319 0.6533 0.1225; 0.1177 0.6390 0.3733; 0.1344 0.6440 0.6229; 0.1155 0.6416 0.8716; 0.0714 0.9129 0.2009; 0.1880 0.9145 0.4348; 0.0664 0.9082 0.6795; 0.1926 0.9052 0.9197; 0.3861 0.1390 0.1270; 0.3702 0.1092 0.3765; 0.3869 0.1082 0.6259; 0.3678 0.1015 0.8743; 0.4236 0.3481 0.4187; 0.3143 0.3376 0.6856; 0.4282 0.3440 0.9304; 0.3942 0.6231 0.1171; 0.3697 0.6165 0.3760; 0.3829 0.6049 0.6243; 0.3656 0.6077 0.8719; 0.3235 0.8577 0.1708; 0.4340 0.8448 0.4277; 0.3202 0.8411 0.6755; 0.4387 0.8419 0.9255; 0.6359 0.1443 0.1285; 0.6199 0.1411 0.3803; 0.6358 0.1444 0.6286; 0.6101 0.1438 0.8794; 0.5496 0.4113 0.1772; 0.6756 0.4046 0.4240; 0.5642 0.4084 0.6749; 0.6785 0.4090 0.9256; 0.6367 0.6431 0.1250; 0.6158 0.6453 0.3745; 0.6330 0.6432 0.6230; 0.6161 0.6452 0.8730; 0.5690 0.9141 0.1808; 0.6848 0.9086 0.4290; 0.5674 0.9086 0.6783; 0.6840 0.9126 0.9322; 0.8760 0.1167 0.1335; 0.8661 0.1056 0.3792; 0.8856 0.1068 0.6253; 0.8542 0.1185 0.8689; 0.8072 0.3454 0.1804; 0.9293 0.3425 0.4307; 0.8163 0.3438 0.6765; 0.9337 0.3402 0.9329; 0.8825 0.6091 0.1233; 0.8644 0.6063 0.3738; 0.8824 0.6067 0.6238; 0.8631 0.5982 0.8726; 0.8220 0.8451 0.1743; 0.9358 0.8370 0.4321; 0.8156 0.8414 0.6786; 0.9290 0.8232 0.9235"}}, "run_times": ["one phase's search with PET-MAD, and its r²SCAN+rVV10 relaxations in our DFT code, 20 runs (95 atoms): 323 to 2,822 s each on 8 vCPUs (AMD EPYC).", "tighter r²SCAN+rVV10 relaxations of the phases in our DFT code, 12 runs (95 atoms): 70 to 276 s each on 8 vCPUs (AMD EPYC, Intel Xeon).", "r²SCAN+rVV10 single points in our DFT code, with a search for lower electronic states and Bader charges (95 atoms): 847 s on 16 vCPUs (AMD EPYC).", "the phases, bands and saddle relaxed again in r²SCAN, in our DFT code, with steps from PET-MAD (95 atoms): 2,417 s on 8 vCPUs (AMD EPYC).", "tighter r²SCAN relaxations of the phases in our DFT code (95 atoms): 389 s on 8 vCPUs (AMD EPYC).", "r²SCAN single points in our DFT code, with a search for lower electronic states (95 atoms): 321 s on 16 vCPUs (AMD EPYC).", "the phases, bands and saddle relaxed again in PBEsol, in our DFT code, with steps from PET-MAD (95 atoms): 1,482 s on 8 vCPUs (AMD EPYC).", "tighter PBEsol relaxations of the phases in our DFT code (95 atoms): 175 s on 8 vCPUs (AMD EPYC).", "PBEsol single points in our DFT code, with a search for lower electronic states (95 atoms): 93 s on 16 vCPUs (AMD EPYC).", "the phases, bands and saddle relaxed again in LDA, in our DFT code, with steps from PET-MAD (95 atoms): 1,760 s on 8 vCPUs (AMD EPYC).", "tighter LDA relaxations of the phases in our DFT code (95 atoms): 236 s on 8 vCPUs (Intel Xeon).", "LDA single points in our DFT code, with a search for lower electronic states (95 atoms): 76 s on 16 vCPUs (AMD EPYC).", "HSE06 single points in our DFT code, with a search for lower electronic states (95 atoms): 79 s on one H200.", "r²SCAN+rVV10 single points in our DFT code, with a search for lower electronic states, 2 runs (95 atoms): 91 to 138 s each on 16 vCPUs (AMD EPYC)."]}